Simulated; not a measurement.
{"material": "A free film of tetragonal (P4₂/nmc) ZrO2 with (001) faces, 8 layers of cations thick, at its crystal's own lattice, with 2 × (H2O taken up) on each face of the cell", "series": ["A free film of tetragonal (P4₂/nmc) ZrO2 with (001) faces, 8 layers of cations thick, at its crystal's own lattice, with both faces ended alike. What changes is the ending.", "A free film of tetragonal (P4₂/nmc) ZrO2 with (001) faces, at its crystal's own lattice, with 2 × (H2O taken up) on each face of the cell. What changes is the thickness.", "A free film of a compound in the phase tetragonal (P4₂/nmc) with (001) faces, 8 layers of cations thick, at its crystal's own lattice, with 2 × (H2O taken up) on each face of the cell. What changes is the compound.", "A free film of ZrO2 with faces that come from the fluorite cube's {100}, 8 layers of cations thick, at its crystal's own lattice, with 2 × (H2O taken up) on each face of the cell. What changes is the phase and its face."], "method": "Plane-wave PAW DFT in VASP 6.6.1, with static nuclei and a 600 eV cutoff, on a neutral periodic film of Zr16O36H8 with 14 Å of vacuum and a dipole correction. It was cut from the crystal's r²SCAN+rVV10 structure (indexed on a cell of 3.595, 3.595 and 5.204 Å at 90.0°, 90.0° and 90.0°), with a face of 5.084 × 5.084 Å at 90.0°. Energies are on a 2×2 k-mesh that is shifted off Γ. Levels are on a 2×2 one with Γ, which can miss a band's edge, and so are HSE06's energies, as differences from r²SCAN+rVV10's. One-shot HSE06 is HSE06's energy and levels on r²SCAN+rVV10's orbitals, without self-consistency. There is no vibrational energy, substrate or electrode. The learned potential PET-MAD, with an electrostatic term of ours, relaxed 543 arrangements of a face on 1 cut of the crystal, with the inside held, and then 80 whole films. It also relaxed 22 starts made from the forms that like films take at another thickness or strain, in a smaller cell or in a like compound. With steps from PET-MAD, r²SCAN+rVV10 relaxed 7 structures, and this is the lowest that keeps the phase. The others ended -0.63, -0.77, -0.78, -1.08, -1.12 and -1.39 eV from it. One that only DFT keeps may have little or no barrier against leaving its phase. No larger cell was searched, and no other phase unless this film or a like one fell into it. Every atom was free, with no symmetry. The other functionals' values are single points on that structure and on its crystal's. By our own marks, a film keeps its phase if at most a twentieth of its middle layers' bonds break, as few are new, and as vectors they lie within 0.3 Å of the crystal's on average, and keep 40% of the differences between their lengths. A bond that moves by over 1.2 Å counts as broken.", "known_errors": ["r²SCAN+rVV10's adsorption energies of water, with no vibrations, against 10 heats measured on oxides' powders: 39% off on average (our mark is 25%), and 10 are too large in size; the changes between them are 59% off (mark 50%), and 26 of 33 go the right way. This missed our marks.", "r²SCAN+rVV10's adsorption energies of water and ammonia, with no vibrations, against 6 from thermal desorption off single faces of TiO2 and MgO: 24% off on average (our mark is 25%), and 5 are too large in size; the changes between them are 40% off (mark 50%), and 6 of 6 go the right way. This met our marks.", "r²SCAN+rVV10's surface energies with water, against 7 measured on powders: 62% off on average (our mark is 25%), and 0 are too large in size; the changes between them are 92% off (mark 50%), and 13 of 17 go the right way. This missed our marks.", "The crystals' ionisation energies in HSE06, one-shot or self-consistent, against 9 from photoemission on oxides and GaN: 7% off on average (our mark is 10%), and 3 are too large in size; the changes between them are 71% off (mark 50%), and 24 of 27 go the right way. This missed our marks.", "A search with twice the effort, from another seed, found a lower form, by over 0.02 J/m², in 3 of 34 films with an ending or moved ions that keep their phase. The largest gain was 0.09 J/m², or 8% of their mean surface energy.", "The records give the forms so found, but a film with no such start may have missed as much.", "With hydrogen on the faces, the levels depend on which of several nearly tied arrangements is lowest. In 33 of our first 94 watered films with several forms, those within 0.1 eV of each other differed by over 0.5 eV in the vacuum's step, and by up to 1.9 eV, or 30% of an ionisation energy.", "In PBEsol, Quantum ESPRESSO's energies for each area differ from VASP's by 1.1% on average, in 82 of our bare films.", "On average over the 319 of our bare ZrO2 films that had both, one-shot HSE06 differs from self-consistent HSE06 by 0.2% in the energy for each area, +0.05 eV (+0.6%) in the ionisation energy and +0.12 eV (+2.4%) in the gap."], "doubts": ["Some of these results are doubtful; see the notes after them."], "thickness_at_the_crystal's_density_nm": 2.08, "r²SCAN+rVV10_phase": "Of the 80 bonds that its middle has as cut, it has broken 0, and it has made 0 new. As vectors they lie 0.06 Å from the crystal's, and have 85% of the differences between their lengths. The coordination there is 7.0. So it keeps its phase. It is only metastable, as another film that was found lies 1.39 eV a cell (87 meV per cation) lower in r²SCAN+rVV10, at the same lattice. Of the 80 bonds that that one's middle has as cut, it has broken 10, and it has made 0 new. As vectors they lie 0.57 Å from the crystal's, and have 154% of the differences between their lengths. The coordination there is 6.6. So it has left its phase, as it was cut. Of the compound's crystals that we calculated, each turned and strained to fit, the nearest to its middle is monoclinic (P2₁/c), with the atoms a root-mean-square 0.15 Å off, and the next is non-polar orthorhombic (Pbcn), at 0.31 Å. That is no close fit.", "energies": {"about": "The film's energy over that of its crystal and the gases, for the area of its two faces, so it's their mean. The cell takes up 4 H2O, as free molecules at 0 K.", "surface_energy_J_per_m2": {"r²SCAN+rVV10": 0.2, "r²SCAN": 0.178, "PBEsol": 0.095, "LDA": -0.272, "one-shot HSE06": 0.286, "HSE06": 0.273}, "the_compound's_usual_phase": "monoclinic (P2₁/c)", "the_film's_energy_over_that_phase's_crystal_and_the_gases_meV_per_cation": {"r²SCAN+rVV10": 101.1, "r²SCAN": 115.6, "PBEsol": 97.9, "LDA": -0.2, "one-shot HSE06": 154.3, "HSE06": 150.5}, "its_own_crystal's_part_of_that_meV_per_cation": {"r²SCAN+rVV10": 60.9, "r²SCAN": 79.8, "PBEsol": 78.7, "LDA": 54.7, "one-shot HSE06": 96.6, "HSE06": 95.3}, "coverage": "7.74 × (H2O taken up) per nm²", "energy_of_the_change_from_the_bare_film_eV": {"for": "each (H2O taken up)", "r²SCAN+rVV10": -1.171, "r²SCAN": -0.975, "PBEsol": -1.016, "LDA": -1.562, "one-shot HSE06": -0.794, "HSE06": -0.807, "methods_agree_on_the_sign": "yes"}}, "r²SCAN+rVV10_stress": {"about": "The film's stress beyond its crystal's, as the mean of its two faces. It's positive where a face would shrink, and x is along the cell's first axis.", "surface_stress_N_per_m": {"xx": -1.82, "yy": -1.81, "xy": 1.34}}, "levels_eV": {"the_top's_vacuum_over_the_bottom's": {"r²SCAN+rVV10": 0.01, "r²SCAN": 0.01, "PBEsol": 0.01, "LDA": 0.01, "HSE06": 0.01}, "about_the_edges": "Against the vacuum beside each face. The film's own edges are its last filled and first empty levels, wherever in the film they lie. The crystal's edges are those of the bulk, placed by the mean potential at the middle layers' cations, so they leave out surface states and confinement.", "the_film's_own_edges": {"r²SCAN+rVV10": {"top": {"ionisation_energy": 6.53, "electron_affinity": 2.21}, "bottom": {"ionisation_energy": 6.53, "electron_affinity": 2.2}, "gap": 4.33}, "one-shot HSE06": {"top": {"ionisation_energy": 7.35, "electron_affinity": 1.7}, "bottom": {"ionisation_energy": 7.35, "electron_affinity": 1.69}, "gap": 5.66}, "HSE06": {"top": {"ionisation_energy": 7.33, "electron_affinity": 1.78}, "bottom": {"ionisation_energy": 7.32, "electron_affinity": 1.78}, "gap": 5.54}}, "the_crystal's_edges": {"r²SCAN+rVV10": {"top": {"ionisation_energy": 6.86, "electron_affinity": 2.28}, "bottom": {"ionisation_energy": 6.86, "electron_affinity": 2.28}, "gap": 4.58}, "one-shot HSE06": {"top": {"ionisation_energy": 7.58, "electron_affinity": 1.78}, "bottom": {"ionisation_energy": 7.58, "electron_affinity": 1.77}, "gap": 5.8}, "HSE06": {"top": {"ionisation_energy": 7.57, "electron_affinity": 1.86}, "bottom": {"ionisation_energy": 7.57, "electron_affinity": 1.86}, "gap": 5.71}}, "change_in_the_crystal's_ionisation_energy_from_the_bare_film_as_the_faces'_mean": {"r²SCAN+rVV10": -1.29, "one-shot HSE06": -1.29, "HSE06": -1.32, "methods_agree_on_the_sign": "yes"}}, "r²SCAN+rVV10_structure": {"about": "Coordinations are Hoppe's effective ones, with their weighted bond lengths. An anion's charge is Bader's, with its hydrogens'. A face's anions are those down to 1.2 Å under its outer layer of cations.", "space_group_within_0.05_A": "P-1", "its_cut_leaves_two_like_faces": true, "the_crystal": {"coordination": 6.7, "bond_A": 2.156, "bader_charge_e": 2.69, "anions": ["8 O on 4 cations at 2.23 Å, -1.34 e"]}, "layers_of_cations_from_the_top": {"coordination": [7.5, 6.9, 7.1, 6.9, 6.9, 7.1, 6.9, 7.5], "bond_A": [2.193, 2.162, 2.172, 2.167, 2.167, 2.172, 2.162, 2.193], "bader_charge_e": [2.71, 2.69, 2.69, 2.69, 2.69, 2.69, 2.69, 2.71]}, "spacings_between_them_A": [2.57, 2.579, 2.589, 2.593, 2.589, 2.579, 2.57], "their_changes_from_the_crystal's_percent": [-1.2, -0.9, -0.5, -0.3, -0.5, -0.9, -1.2], "each_face's_anions_and_any_foreign_ones_inside": {"top": ["2 O on 4 cations at 2.22 Å, -1.34 e", "4 OH on 2 cations at 2.22 Å, -0.68 e"], "bottom": ["2 O on 4 cations at 2.22 Å, -1.34 e", "4 OH on 2 cations at 2.22 Å, -0.68 e"]}, "cell_A": [[5.084, 0.0, 0.0], [0.0, 5.084, 0.0], [0.0, 0.0, 35.9]], "fractional_positions": {"H": "0.8150 0.6903 0.8045; 0.1882 0.3172 0.8045; 0.6841 0.1860 0.7990; 0.3194 0.8216 0.7990; 0.3240 0.3246 0.2011; 0.6879 0.6884 0.2010; 0.8191 0.1924 0.1955; 0.1920 0.8196 0.1955", "O": "0.3022 0.2033 0.7904; 0.7012 0.8042 0.7904; 0.2094 0.7114 0.7830; 0.7941 0.2960 0.7830; 0.2288 0.2762 0.7212; 0.7745 0.7307 0.7212; 0.7377 0.2395 0.7112; 0.2656 0.7673 0.7112; 0.2593 0.2455 0.6500; 0.7439 0.7606 0.6499; 0.7643 0.2655 0.6382; 0.2389 0.7405 0.6382; 0.2492 0.2551 0.5786; 0.7539 0.7504 0.5786; 0.7496 0.2510 0.5657; 0.2534 0.7544 0.5657; 0.2512 0.2519 0.5067; 0.7521 0.7533 0.5067; 0.7522 0.2534 0.4934; 0.2512 0.7520 0.4933; 0.2543 0.2552 0.4343; 0.7506 0.7517 0.4343; 0.7550 0.2515 0.4214; 0.2505 0.7561 0.4214; 0.7666 0.7673 0.3618; 0.2413 0.2421 0.3618; 0.7463 0.2623 0.3501; 0.2617 0.7471 0.3501; 0.7407 0.7415 0.2888; 0.2686 0.2692 0.2888; 0.7776 0.2329 0.2788; 0.2321 0.7783 0.2788; 0.7978 0.7983 0.2171; 0.2136 0.2141 0.2170; 0.3060 0.7059 0.2096; 0.7053 0.3064 0.2096", "Zr": "0.5017 0.5036 0.7517; 0.0016 0.0035 0.7517; 0.0018 0.5032 0.6806; 0.5018 0.0032 0.6796; 0.5014 0.5029 0.6083; 0.0014 0.0029 0.6082; 0.0015 0.5025 0.5364; 0.5016 0.0025 0.5359; 0.5024 0.5034 0.4641; 0.0024 0.0034 0.4637; 0.0028 0.5036 0.3918; 0.5029 0.0036 0.3918; 0.5047 0.5053 0.3204; 0.0047 0.0052 0.3195; 0.5049 0.0055 0.2483; 0.0050 0.5054 0.2483"}}, "notes_on_the_results": {"doubts": ["Any faces with which it leaves its phase are passed over, so its faces needn't be those that it has at other thicknesses.", "No barrier towards the lower film was calculated, so this one may only rest on a shoulder on the way there."]}, "run_times": ["a crystal's r²SCAN+rVV10 relaxation in VASP, with steps from PET-MAD, 10 runs (12 to 24 atoms): 274 to 1,537 s each on 16 vCPUs (AMD EPYC, Intel Xeon).", "a search of the faces with the learned potential PET-MAD, 5 runs (48 to 60 atoms): 147 to 458 s each on 16 vCPUs (AMD EPYC, Intel Xeon).", "a film's r²SCAN+rVV10 relaxation in VASP, with steps from PET-MAD, 9 runs (48 to 60 atoms): 758 to 2,177 s each on 16 vCPUs (AMD EPYC, Intel Xeon).", "relaxations with the learned potential PET-MAD, 5 runs (48 to 60 atoms): 53 to 149 s each on 8 vCPUs (AMD EPYC, Intel Xeon).", "a film's single points in VASP, in r²SCAN+rVV10, r²SCAN, PBEsol and the LDA, with Bader's charges by critic2, 2 runs (48 to 60 atoms): 1,375 to 1,553 s each on 16 vCPUs (AMD EPYC).", "a film's one-shot HSE06 single point in VASP, after one in r²SCAN+rVV10, 2 runs (48 to 60 atoms): 485 to 1,032 s each on 16 vCPUs (Intel Xeon).", "a film's HSE06 single point in VASP, after one in r²SCAN+rVV10, 2 runs (48 to 60 atoms): 4,112 to 6,076 s each on 32 vCPUs (AMD EPYC, Intel Xeon).", "a crystal's single points in VASP, in r²SCAN+rVV10, r²SCAN, PBEsol and the LDA, with Bader's charges by critic2 (12 atoms): 151 s on 8 vCPUs (AMD EPYC).", "a crystal's one-shot HSE06 single point in VASP, after one in r²SCAN+rVV10, 3 runs (12 atoms): 97 to 197 s each on 8 vCPUs (AMD EPYC).", "a crystal's HSE06 single point in VASP, after one in r²SCAN+rVV10 (12 atoms): 714 s on 16 vCPUs (AMD EPYC).", "a crystal's single points in VASP, in r²SCAN+rVV10, r²SCAN, PBEsol and the LDA, with Bader's charges by critic2, 2 runs (12 atoms): 155 to 179 s each on 16 vCPUs (AMD EPYC).", "a crystal's HSE06 single point in VASP, after one in r²SCAN+rVV10, 2 runs (12 atoms): 952 to 1,148 s each on 32 vCPUs (AMD EPYC).", "a molecule's r²SCAN+rVV10 relaxation in VASP, and its single points in the other functionals (3 atoms): 457 s on 16 vCPUs (AMD EPYC).", "a crystal's r²SCAN+rVV10 relaxation in VASP, with steps from PET-MAD, 2 runs (12 atoms): 330 to 446 s each on 8 vCPUs (Intel Xeon)."]}